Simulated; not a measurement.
{"formula": "MgZnTe2", "space_group": "I-42d", "property": "point defect", "of": {"defect": "Zn on Te's site"}, "method": {"name": "DD-RSH-CAM supercell at one k-point, with the atoms held where r²SCAN+rVV10 left them after a search in PBEsol, and corrected for its size", "program": "VASP 6.6.1, with our DFT code for the band gap and the permittivities, and pydefect 0.10.1 for the correction", "known_error": "This sort of defect wasn't checked systematically, but donors' levels deeper than 0.1 eV were 0.4 eV from measured ones on average, and anion vacancies' 0.2 eV."}, "notes": ["Charges from +2 to −4 were calculated, in a supercell of 48 atoms whose images lie 11.7 Å apart. There, at one mean-value k-point, away from Γ, VASP relaxed 23 defect structures with PBEsol, and then, with r²SCAN+rVV10, the best at each charge that the defect held. A relaxation stops, often at its first step in the second functional, once it is predicted to gain under 4 meV more in the first or 8 meV in the second, and that gain is counted. One that runs out of steps may have up to 50 meV left. The size correction (after Kumagai and Oba) uses a static permittivity of 8.6 to 8.7 by axis.", "VASP then ran DD-RSH-CAM on seven of the defect's structures and on the perfect cell, with the atoms held. Those are the states that were stable in r²SCAN or might become so, and the hybrid hasn't tested any other charge. The valence-band top is the perfect cell's highest level, moved by r²SCAN's step from its k-point to the true top, and the gap of 3.4 eV is DD-RSH-CAM's by our DFT code. These values leave out spin–orbit coupling, which narrows the ground state's gap by 0.26 eV. DD-RSH-CAM's share of exact exchange falls from 100% at short range to 16% at long range, which is the inverse of the crystal's electronic permittivity, and is half way between at 0.4 Å.", "Only the nearest neighbours are listed, so longer bonds may be left out.", "The remaining notes are on the crystal's structure and ground state.", "The gap in r²SCAN+rVV10 is typically 20 to 30% too narrow, by our tests.", "With spin–orbit coupling a gap in r²SCAN+rVV10 is usually too narrow, so it needn't be nearer the real one than the gap without."], "caution": "Some of these results are doubtful; see the notes after them.", "structure": {"cell": {"a": 6.289, "c": 12.42}, "sites": [["Mg", "4a", 0, 0, 0], ["Zn", "4b", 0, 0, 0.5], ["Te", "8d", 0.2686, 0.25, 0.125]], "relaxed_in": "r²SCAN+rVV10", "starting_structure": "a calculated one from the Alexandria database"}, "values": {"host_band_gap_eV": 3.35, "stable_charges": [2, 1, 0, -1, -2], "transition_levels": [{"charges": "+2/+1", "above_valence_band_eV": 1.48, "below_conduction_band_eV": 1.87}, {"charges": "+1/0", "above_valence_band_eV": 1.6, "below_conduction_band_eV": 1.76}, {"charges": "0/-1", "above_valence_band_eV": 2.37, "below_conduction_band_eV": 0.98}, {"charges": "-1/-2", "above_valence_band_eV": 2.87, "below_conduction_band_eV": 0.49}]}, "ground_state": {"method": "r²SCAN+rVV10", "program": "our DFT code", "energy_above_hull_meV_per_atom": 16, "magnetic_order": "none"}, "notes_on_the_results": {"notes": ["As the Fermi level rises through the gap, the defect's charge goes from +2 to +1, then 0, then −1, then −2. (+2/+1) lies 1.48 eV above the valence-band top and 1.87 eV below the conduction-band bottom. (+1/0) lies 1.60 eV above the valence-band top and 1.76 eV below the conduction-band bottom. (0/−1) lies 2.37 eV above the valence-band top and 0.98 eV below the conduction-band bottom. (−1/−2) lies 2.87 eV above the valence-band top and 0.49 eV below the conduction-band bottom.", "Counting from the valence-band top, the study from r²SCAN+rVV10's energies, in HSE06's gap of 2.8 eV, has (+2/+1) at 0.97 eV; (+1/0) at 1.14 eV; (0/−1) at 2.00 eV; (−1/−2) at 2.51 eV. That puts (+2/+1) 1.82 eV, (+1/0) 1.65 eV, (0/−1) 0.79 eV and (−1/−2) 0.28 eV below HSE06's conduction-band bottom.", "At a charge of −2, it has 2 Zn at 2.43 Å and 2 Mg at 2.52 to 2.65 Å, where Te had 2 Zn at 2.65 Å and 2 Mg at 2.78 Å, and lies 0.6 Å off the site, and 2 Zn atoms have moved 0.9 Å off their sites. At a charge of −1, with one unpaired electron and 58% of the atoms' spin on two Zn and one Mg, it has 2 Zn at 2.38 to 2.43 Å and 2 Mg at 2.68 to 2.77 Å, where Te had 2 Zn at 2.65 Å and 2 Mg at 2.78 Å, and lies 0.4 Å off the site, and one Zn atom has moved 0.9 Å off its site. At a charge of 0, it has 2 Zn at 2.41 Å and 2 Mg at 2.88 to 2.93 Å, where Te had 2 Zn at 2.65 Å and 2 Mg at 2.78 Å, and lies 0.5 Å off the site, and 2 Zn atoms have moved 0.6 to 0.8 Å off their sites. At a charge of +1, with one unpaired electron and 60% of the atoms' spin on three Zn, it has 2 Zn at 2.49 Å, where Te had 2 Zn at 2.65 Å and 2 Mg at 2.78 Å (of which 2 Mg are now 3.29 to 3.45 Å away), and lies 0.6 Å off the site. At a charge of +2, it has 1 Zn at 2.75 Å, 2 Mg at 2.88 to 2.97 Å and 3 Te at 3.03 to 3.35 Å, where Te had 2 Zn at 2.65 Å and 2 Mg at 2.78 Å (of which 1 Zn is now 5.08 Å away), and lies 1.8 Å off the site.", "The charge +1 is stable by only 0.06 eV, which is within this method's error, so it may not be stable at all."]}, "run_times": {"this_property": ["Our DFT code, r²SCAN DFPT permittivity and Born charges with their ground state (8 atoms, 75 k-points, further k-points of its own for the field's response): 21 s on 16 vCPUs (AMD EPYC).", "Our DFT code, RPA@r²SCAN dielectric matrix at one q-point with its ground state (8 atoms, 4 k-points, 1,025 empty bands, 150 eV screening cutoff): 27 s on 16 vCPUs (AMD EPYC).", "Our DFT code, DD-RSH-CAM single point (8 atoms, 75 k-points): 58 s on 16 vCPUs (AMD EPYC).", "Our DFT code, DD-RSH-CAM's screened stand-in single point with band energies (8 atoms, 75 k-points, bands at 3 k-points): 84 s on 16 vCPUs (AMD EPYC).", "Our DFT code, r²SCAN single point, 2 runs (8 atoms): 8 s (36 k-points) and 10 s (147 k-points) on 4 vCPUs (AMD EPYC).", "Our DFT code, r²SCAN single point with band energies, 3 runs (8 atoms): from 8 s (36 k-points, bands at 3 k-points) to 14 s (36 k-points, bands at 39 k-points) on 4 vCPUs (AMD EPYC), summing to 34 s.", "Our DFT code, HSE06 single point with band energies (8 atoms, 75 k-points, bands at 3 k-points): 77 s on 16 vCPUs (AMD EPYC).", "Our DFT code, r²SCAN DFPT Γ-point phonons, permittivity and Born charges with their ground state (8 atoms, 75 k-points, further k-points of its own for the field's response): 46 s on 16 vCPUs (AMD EPYC).", "pydefect, finite-size charge corrections, 39 runs: 2 to 5 s each on 4 vCPUs, summing to 1.7 min.", "Its runs, timed or not, include those on the perfect crystal, and the semilocal search for the defect's structures."]}}